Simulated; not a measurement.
{"formula": "ScCu2Au", "space_group": "Pmmn", "property": "orbital make-up of the electronic states", "method": {"name": "r²SCAN, with Löwdin's projections of the states", "program": "our DFT code", "known_error": "In our tests on 61 crystals, our DFT code and VASP agreed within 0.05 eV on a centre and 1 point on a share nine times in ten, but another choice of orbitals often changes a share by 10 to 60% of itself, and typically moves a centre by 0.1 eV, or by 0.3 for an early metal's d and 0.7 for a metal's p."}, "notes": ["Our DFT code projects the states on free atoms' orbitals, made orthogonal by Löwdin's method, and our own script averages over energy, so counts and shares are approximate.", "A shell's centre is the mean energy of the middle 80% of its filled states, over all its element's atoms, and its marks are the means around their 10% and 90% points. Its count includes its share of the bonds, so a formally empty shell has one too.", "Energies are from the Fermi level, and states are counted down to −12 eV, or −17 for Sc 3d. A shell may have gaps between its marks, so its centre is a mean and needn't be a level. Weight in a distant band can pull a mark far out, and the centre too.", "Densities of states are of both spins, and are converged to about 5%, except beside narrow peaks and in dips. Those at the Fermi level are averaged over about 0.1 eV, so beside a steep edge they take in its tail.", "The d shell of Sc is wide enough to take in part of the neighbours' states, so its weight in the filled states and at the Fermi level can be too high.", "These states are calculated without spin–orbit coupling, which would split Au 5d."], "caution": "Some of these results are doubtful; see the notes after them.", "structure": {"origin_choice": 2, "cell": {"a": 4.559, "b": 5.638, "c": 4.728}, "sites": [["Sc", "2a", 0.25, 0.25, 0.1595], ["Cu", "4e", 0.25, 0.5046, 0.6585], ["Au", "2b", 0.25, 0.75, 0.1817]], "relaxed_in": "r²SCAN", "starting_structure": "a calculated one from the Open Quantum Materials Database"}, "values": {"filled_shells": {"Sc 3d": {"electrons_per_atom": 2.0, "centre_eV": -2.53, "lower_mark_eV": -5.9, "upper_mark_eV": -0.3}, "Cu 3d": {"electrons_per_atom": 9.7, "centre_eV": -2.96, "lower_mark_eV": -4.2, "upper_mark_eV": -2.2}, "Au 5d": {"electrons_per_atom": 9.6, "centre_eV": -5.37, "lower_mark_eV": -6.1, "upper_mark_eV": -3.2}}, "states_at_the_fermi_level_per_eV_per_atom": 0.43, "mean_states_per_eV_per_atom_in_ranges_from_the_fermi_level": {"−1.5 to 0 eV": 0.42, "−0.3 to 0 eV": 0.46, "0 to 0.3 eV": 0.43, "0 to 1.5 eV": 0.35}, "shares_at_the_fermi_level_percent": {"Sc 3d": 45, "Cu 3d": 9, "Au 5d": 4, "the rest": 41}, "states_at_the_fermi_level_per_eV_per_atom_of_its_element": {"Sc 3d": 0.77, "Cu 3d": 0.081, "Au 5d": 0.073}}, "ground_state": {"method": "r²SCAN", "program": "our DFT code", "energy_above_hull_meV_per_atom": 65, "magnetic_order": "none"}, "notes_on_the_results": {"notes": ["Within 1.5 eV of the Fermi level the density of states, per eV and atom and averaged over about 0.1 eV, is highest (0.48) at +0.40 eV. Within 1.5 eV of the Fermi level it is lowest (0.22) at +1.10 eV.", "The rest of the states lies in shells that aren't named, such as most elements' outer s, or in no orbital, as between the atoms. At the Fermi level it is so large that the named shells are a poor description. Most metals' empty p shells aren't projected on, so their neighbours' counts and shares take in part of that weight."]}, "run_times": {"this_property": ["Our DFT code, r²SCAN single point with density of states (8 atoms, 448 k-points, 2,520-point k-mesh for the density of states): 30 s on 16 vCPUs (AMD EPYC)."]}}